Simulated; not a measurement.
{"series": "Hf(CH2)(CH3)Cp2* → Hf(CH3)Cp2* + CH2* (Cp is cyclopentadienyl, C5H5), on the clean faces of conductors", "what_changes": "the face", "about": "These values are gathered from the members' own records, and the series may have further members that aren't given here. A pair of members is compared in the methods that have both. The methods disagree on it if two put it in opposite orders, each by more than any stated margin, and it's otherwise too close to tell if one is within that margin. Signs are counted likewise. A percentage is null where the mean size is within the margin. Agreement between methods doesn't show that they're right.", "quantities": [{"quantity": "the reaction's energy, in eV", "methods_and_checks": ["Plane-wave PAW DFT. rev-vdW-DF2 made the structures and vibrations, from starts that learned potentials proposed, and r²SCAN+rVV10, optB88-vdW and RPBE are single points on those structures. optB88-vdW is close kin to rev-vdW-DF2, so their agreement shows little, and RPBE has no dispersion, so it binds large fragments too weakly. A star marks what is adsorbed. Each fragment is alone in its cell on a clean face, where a film that grows is crowded and rough. Energies are electronic, with no zero-point energy unless they say so. Against 9 binding energies of H, O and small molecules on Ru, Rh and Ir, derived from measurements, the mean absolute error was 0.33 eV (29% of the mean size) in rev-vdW-DF2, 0.49 (43%) in r²SCAN+rVV10, 0.33 (29%) in optB88-vdW and 0.29 (25%) in RPBE. In rev-vdW-DF2, all of them were too strong. RPBE's error is mostly that of NH₃ and two alkanes, which it binds too weakly or not at all. In rev-vdW-DF2, 7 differences between them of over 0.2 eV (0.61 on average) were 25% off, and 100% had the right sign. So rev-vdW-DF2 missed our pass mark (0.2 eV and 25%, with differences under 50% off and 85% right in sign). Trends between faces are barely tested. No measured case had a halogen, a precursor or a large ligand, or was on Mo or a compound. In all 26 whole reactions that were checked against tabulated enthalpies (of metal halides, carbonyls and RuO₄), all four methods put the way from the gaseous precursor to the film too far uphill, by a mean 1.6 to 1.9 eV a molecule (47% to 57% of the mean size). Their spread doesn't show this error, and how it's shared among the steps is unknown."], "members": [{"member": "HfN(100)", "r²SCAN+rVV10": 0.13, "optB88-vdW": 0.37, "RPBE": 1.3}, {"member": "HfSi(210)", "rev-vdW-DF2": -0.09, "r²SCAN+rVV10": -0.04, "optB88-vdW": -0.02, "RPBE": 0.23}]}, {"quantity": "the barrier, as the rise from the reactants to the highest of them, the top and the products, in eV", "methods_and_checks": ["Plane-wave PAW DFT. rev-vdW-DF2 made the structures and vibrations, from starts that learned potentials proposed, and r²SCAN+rVV10, optB88-vdW and RPBE are single points on those structures. optB88-vdW is close kin to rev-vdW-DF2, so their agreement shows little, and RPBE has no dispersion, so it binds large fragments too weakly. A star marks what is adsorbed. Each fragment is alone in its cell on a clean face, where a film that grows is crowded and rough. Energies are electronic, with no zero-point energy unless they say so. Against 15 barriers of small molecules on Ru, Rh, Ir and NiAl, derived from measurements (three are those of functionals that match molecular beams, one of them RPBE), the mean absolute error was 0.41 eV (46% of the mean size) in rev-vdW-DF2, 0.50 (55%) in r²SCAN+rVV10, 0.35 (39%) in optB88-vdW and 0.16 (18%) in RPBE. On average rev-vdW-DF2 put the 7 from the gas 0.56 eV (77%) too low, the 5 splittings on the surface 0.29 eV (31%) too low and the 3 recombinations 0.28 eV (22%) too high. In rev-vdW-DF2, 29 differences between them of over 0.2 eV (0.87 on average) were 58% off, and 86% had the right sign. So rev-vdW-DF2 missed our pass mark (0.2 eV and 25%, with differences under 50% off and 85% right in sign). RPBE met it. Trends between faces are barely tested. No measured case had a halogen, a precursor or a large ligand, or was on Mo or a silicide. In all 26 whole reactions that were checked against tabulated enthalpies (of metal halides, carbonyls and RuO₄), all four methods put the way from the gaseous precursor to the film too far uphill, by a mean 1.6 to 1.9 eV a molecule (47% to 57% of the mean size). Their spread doesn't show this error, and how it's shared among the steps is unknown."], "members": [{"member": "HfN(100)", "rev-vdW-DF2": 1.19, "r²SCAN+rVV10": 1.05, "optB88-vdW": 1.14, "RPBE": 1.72}, {"member": "HfSi(210)", "rev-vdW-DF2": 0.93, "r²SCAN+rVV10": 0.98, "optB88-vdW": 0.91, "RPBE": 0.91}], "agreement": {"margin": 0.05, "all methods but RPBE": {"on_each_member's_sign": {"agree": 2, "disagree": 0}, "on_each_pair's_order": {"agree": 1, "disagree": 0}}, "all methods": {"on_each_member's_sign": {"agree": 2, "disagree": 0}, "on_each_pair's_order": {"agree": 1, "disagree": 0}}, "r²SCAN+rVV10 against rev-vdW-DF2": {"on_each_member's_sign": {"agree": 2, "disagree": 0}, "on_each_pair's_order": {"agree": 1, "disagree": 0}, "mean_difference": -0.045, "mean_absolute_difference_as_percent_of_the_mean_size": 9.0, "mean_absolute_difference_in_changes_between_members_as_percent_of_their_mean_size": 73.1}, "optB88-vdW against rev-vdW-DF2": {"on_each_member's_sign": {"agree": 2, "disagree": 0}, "on_each_pair's_order": {"agree": 1, "disagree": 0}, "mean_difference": -0.035, "mean_absolute_difference_as_percent_of_the_mean_size": 3.3, "mean_absolute_difference_in_changes_between_members_as_percent_of_their_mean_size": 11.5}, "RPBE against rev-vdW-DF2": {"on_each_member's_sign": {"agree": 2, "disagree": 0}, "on_each_pair's_order": {"agree": 1, "disagree": 0}, "mean_difference": 0.255, "mean_absolute_difference_as_percent_of_the_mean_size": 25.9, "mean_absolute_difference_in_changes_between_members_as_percent_of_their_mean_size": 211.5}}}]}